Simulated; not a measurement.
{"formula": "YZnAsO", "space_group": "P4/nmm", "property": "surface energy and band edges", "of": {"face": "(0 0 1)", "termination": "half a plane of Zn, with As at 1.60 Å beneath it as cut"}, "method": {"name": "r²SCAN on a slab, with HSE06 for the band edges that are marked so", "program": "dft", "known_error": "In our tests on ten faces, ionisation energies were on average 0.4 eV off in HSE06 and 0.8 in r²SCAN, and up to 1.1 and 1.7 too low (MgO), and seven faces' affinities 0.3 and 0.4 eV off on average, and up to 0.9 and 1.2; the surface energy is untested."}, "notes": ["The band edges given are the crystal's own.", "The surface stress is rough: in our test on one face of a metal, it went from 0.8 to 1.9 N/m with the mesh and the thickness.", "The cut leaves half of one plane on each side, and a face that ends in a whole plane can have very different values.", "The cut breaks 25.8 Zn–As (2.54 Å) and 12.9 Zn–Zn (2.78 Å) bonds per nm², for the two new faces together.", "The Zn–Zn pairs were taken for bonds by their distances alone. Here those atoms are at most weakly bonded to each other, so those pairs are better read as contacts.", "The slab is bare and stoichiometric. A learned potential (PET-OMat) chose its cut and starting positions, from which r²SCAN relaxed it, with its middle held. A reconstruction may have been missed.", "The remaining notes are on the crystal's structure and ground state.", "The gap in r²SCAN is typically 20 to 30% too narrow, by our tests."], "caution": "Some of these results are doubtful; see the notes after them.", "values": {"surface_energy_J_per_m2": 1.25, "ionisation_energy_eV": 4.84, "electron_affinity_eV": 3.23, "ionisation_energy_hse06_eV": 4.89, "electron_affinity_hse06_eV": 3.09, "work_function_eV": 4.72, "gap_at_face_eV": 0.0, "tensile_surface_stress_averaged_over_directions_N_per_m": -0.5, "outer_atoms_move_out_from_slab_middle_A": {"Zn": -0.79}}, "structure": {"origin_choice": 2, "cell": {"a": 3.938, "c": 8.88}, "sites": [["Y", "2c", 0.25, 0.25, 0.3783], ["Zn", "2a", 0.75, 0.25, 0], ["As", "2c", 0.25, 0.25, 0.8197], ["O", "2b", 0.75, 0.25, 0.5]], "relaxed_in": "r²SCAN", "starting_structure": "a calculated one from the Materials Project", "slab": {"atoms": 48, "thickness_A": 26.6, "surface_cell": {"a": 5.57, "b": 5.57, "gamma": 90.0}}}, "ground_state": {"method": "r²SCAN", "program": "dft", "energy_above_hull_meV_per_atom": 0, "magnetic_order": "none"}, "notes_on_the_results": {"notes": ["The face has states of its own at the Fermi level. Moments or a larger reconstruction could open a gap and lower the energy.", "HSE06 was run on a mesh that is coarse for a slab with no gap, so its band edges are less sure.", "Another cut of this face, which the learned potential puts about as low or lower, wasn't calculated to the end or failed a check."]}, "run_times": {"this_property": ["The learned potential PET-OMat, first guess at the structure, which DFT may not use (8 atoms): 8 s on 4 vCPUs (AMD EPYC).", "The learned potential PET-OMat, screening and relaxations of candidate slabs, 3 runs (at most 128 atoms): from 30 s (1 face) to 3.7 min (12 faces) on 16 vCPUs (AMD EPYC), summing to 4.9 min.", "r²SCAN relaxation in a fixed cell, 9 runs (cell with vacuum): from 14 s (24 atoms, 10 k-points, 5 steps) to 60 s (48 atoms, 49 k-points, 4 steps) on 16 vCPUs (AMD EPYC), summing to 4.2 min.", "r²SCAN single point, 12 runs: from 7 s (8 atoms, 108 k-points) to 51 s (32 atoms, 12 k-points, cell with vacuum) on 4 vCPUs (AMD EPYC), summing to 5.8 min.", "r²SCAN single point, 7 runs: from 14 s (16 atoms, 800 k-points) to 73 s (48 atoms, 100 k-points, cell with vacuum) on 16 vCPUs (AMD EPYC), summing to 3.8 min.", "r²SCAN single point with band energies, 3 runs (bands at 21 k-points, cell with vacuum): from 32 s (40 atoms, 18 k-points) to 45 s (48 atoms, 12 k-points) on 16 vCPUs (AMD EPYC), summing to 1.9 min.", "r²SCAN single point with band energies (8 atoms, 64 k-points, bands at 1 k-point): 5 s on 4 vCPUs (AMD EPYC).", "HSE06 single point with band energies (8 atoms, 64 k-points, bands at 1 k-point): 16 s on 16 vCPUs (AMD EPYC).", "HSE06 single point, 4 runs (cell with vacuum): from 6.5 min (24 atoms, 8 k-points) to 20 min (32 atoms, 8 k-points) on 16 vCPUs (AMD EPYC), summing to 52 min.", "Together these used 18 vCPU-hours.", "These runs were for 5 cuts of its faces together."]}}